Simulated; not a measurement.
{"formula": "C16H10Fe4O12S4", "space_group": "P-1", "property": "effective masses", "method": {"name": "r²SCAN+rVV10 without spin–orbit coupling or phonons, as the bare bands' conductivity masses, averaged over each edge's carriers at 300 K", "program": "The DFT code and BoltzTraP2 26.3.1"}, "notes": ["A carrier's mass is the harmonic mean over directions.", "The distance to the next band is the least at one k-point, among the states within 0.1 eV of the edge.", "A density-of-states mass gives the effective density of states at 300 K, and can lie under the conductivity mass where a band isn't parabolic.", "Values are capped at 50 mₑ. A heavier mass is only rough, and the interpolation's noise can make it far too light.", "Coordinates of k are in the reciprocal axes of the conventional cell.", "The remaining notes are on the crystal's structure and ground state.", "In a crystal of molecules, the gap in r²SCAN+rVV10 was typically 35 to 45% narrower than by G₀W₀ in our tests."], "structure": {"cell": {"a": 8.161, "b": 9.12, "c": 9.671, "alpha": 85.23, "beta": 70.76, "gamma": 65.58}, "sites": [["Fe", "2i", 0.1581, 0.2667, 0.1316], ["Fe", "2i", 0.1843, 0.9959, 0.2251], ["H", "2i", 0.14, 0.4084, 0.5792], ["H", "2i", 0.2459, 0.4614, 0.403], ["H", "2i", 0.3405, 0.1152, 0.5043], ["H", "2i", 0.3841, 0.3708, 0.5183], ["H", "2i", 0.4531, 0.1649, 0.3284], ["C", "2i", 0.0592, 0.9631, 0.6938], ["C", "2i", 0.0925, 0.6265, 0.8134], ["C", "2i", 0.1679, 0.2453, 0.9491], ["C", "2i", 0.1955, 0.9019, 0.0684], ["C", "2i", 0.2312, 0.4265, 0.1189], ["C", "2i", 0.2872, 0.8214, 0.315], ["C", "2i", 0.2692, 0.3713, 0.4841], ["C", "2i", 0.3225, 0.2044, 0.4218], ["O", "2i", 0.1696, 0.2319, 0.8316], ["O", "2i", 0.2187, 0.9318, 0.643], ["O", "2i", 0.1993, 0.8446, 0.9657], ["O", "2i", 0.2546, 0.5594, 0.7785], ["O", "2i", 0.2779, 0.53, 0.1128], ["O", "2i", 0.3524, 0.707, 0.3716], ["S", "2i", 0.1243, 0.2081, 0.3696], ["S", "2i", 0.4345, 0.0527, 0.1086]], "relaxed_in": "r²SCAN+rVV10", "starting_structure": "a measured one from the Crystallography Open Database"}, "values": {"electron_mass_mₑ": 22, "electron_masses_by_direction_mₑ": {"at 20° from the normal to the bc plane": 13, "at 12° from [01−1]": 21, "at 6° from [111]": "over 50"}, "electron_density_of_states_mass_mₑ": 12, "effective_density_of_conduction_states_at_300_K_per_cm3": 9.9e+20, "conduction_bottom_at": "Γ", "distance_to_the_next_conduction_band_eV": 0.22, "hole_mass_mₑ": "over 50", "hole_masses_by_direction_mₑ": {"at 19° from the normal to the ac plane": "over 50", "at 15° from a": "over 50", "at 17° from c": "over 50"}, "hole_density_of_states_mass_mₑ": 15, "effective_density_of_valence_states_at_300_K_per_cm3": 1.5e+21, "valence_top_at": "zone-boundary point k = (0, 0, 0.5)", "distance_to_the_next_valence_band_eV": 0.19}, "ground_state": {"method": "r²SCAN+rVV10", "program": "dft", "energy_above_hull_meV_per_atom": 272, "magnetic_order": "none"}, "notes_on_the_results": {"notes": ["Electrons, whose edge lies at Γ: 12.8 mₑ at 20° from the normal to the bc plane, 20.8 at 12° from [01−1] and 97 at 6° from [111], with a harmonic mean of 22.0. Their density-of-states mass, with all bands and valleys, is 11.6 mₑ. At the edge's own wavevector, the next band lies 0.43 eV higher. Among the states within 0.1 eV of the edge, that vertical distance falls to about 0.22 eV.", "Holes, whose edge lies at the zone-boundary point k = (0, 0, 0.5): 63 mₑ at 19° from the normal to the ac plane, 160 at 15° from a and 270 at 17° from c, with a harmonic mean of 120. Their density-of-states mass, with all bands and valleys, is 15.4 mₑ. At the edge's own wavevector, the next band lies 0.28 eV lower. Among the states within 0.1 eV of the edge, that vertical distance falls to about 0.19 eV.", "The remaining notes are on the crystal's structure and ground state.", "Its volume ends 9% smaller than in the measured structure from which it began. The calculation leaves out thermal and zero-point expansion."], "on_the_method": {"known_error": "We have no test on crystals of molecules or on bands as narrow as its electrons' and holes', whose masses depend strongly on the functional, and whose real carriers often hop as small polarons."}}, "run_times": {"this_property": ["r²SCAN+rVV10 single point with band energies, 5 runs (46 atoms, 18 k-points): from 10 s (bands at 1 k-point) to 2.0 min (bands at 320 k-points) on 16 vCPUs, summing to 4.4 min.", "BoltzTraP2, band interpolation and Boltzmann transport (46 atoms, 5 bands, 71 irreducible k-points): 2 s on 4 vCPUs (Intel Xeon).", "Together these used 71 vCPU-minutes."]}}